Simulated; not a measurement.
{"formula": "Ba3Hf2VO9", "space_group": "C2/m", "property": "band gap", "method": {"name": "HSE06, without phonons or spin–orbit coupling, but for the values that name the coupling", "program": "dft", "known_error": "In our tests on seven magnetic oxides of Ti or V, HSE06's gap was 0.9 to 2.2 eV wider than the measured one."}, "notes": ["Whether the gap is direct is judged in the zone of the magnetic cell, which is twice as large as the crystal's primitive cell and folds its bands.", "Excitations within a partly filled d shell can absorb light far below this gap.", "That is with the moments along c, and is only an estimate, since a magnet's band edges may be other states in the two methods.", "The remaining notes are on the crystal's structure and ground state.", "r²SCAN+U can choose the wrong magnetic order, or give one to a crystal that really has none.", "A U can give moments to a compound with one d electron that really has none, as it does the metal SrVO₃, and VO₂, whose ions really pair.", "With a U, an order of the d orbitals can distort a crystal far more than it really does."], "caution": "The crystal's structure or ground state is in some doubt; see the notes after the results.", "structure": {"cell": {"a": 9.992, "b": 5.828, "c": 7.106, "beta": 90.89}, "sites": [["Ba", "2a", 0, 0, 0], ["Ba", "4i", 0.3341, 0, 0.3368], ["Hf", "4i", 0.334, 0, 0.8273], ["V", "2c", 0, 0, 0.5], ["O", "2b", 0, 0.5, 0], ["O", "4e", 0.25, 0.25, 0], ["O", "4i", 0.1534, 0, 0.6578], ["O", "8j", 0.0846, 0.2452, 0.3398]], "relaxed_in": "r²SCAN+U (U = 1 eV on V)", "starting_structure": "a calculated one from the Alexandria database"}, "values": {"band_gap_eV": 2.69, "gap_type": "indirect", "least_direct_gap_eV": 2.75, "band_gap_with_spin_orbit_eV": 2.69, "sizes_of_the_largest_moments_within_atomic_spheres_μB": {"V": 0.79}}, "ground_state": {"method": "r²SCAN+U", "program": "dft", "energy_above_hull_meV_per_atom": 33, "band_gap_eV": 1.17, "band_gap_with_spin_orbit_eV": 1.17, "magnetic_order": "antiferromagnetic"}, "notes_on_the_results": {"notes": ["Spin–orbit coupling doesn't change the gap in r²SCAN+U on this structure, and so is taken not to change HSE06's.", "The remaining notes are on the crystal's structure and ground state.", "The crystal's relaxation began in space group P-3m1 with 15 atoms in the primitive cell, and didn't keep that symmetry.", "The lowest calculated mixture of competing phases rests on the fitted energy of V, with which that metal's compounds are usually off by 0.1 eV for each of its atoms, and seldom by over 0.3. Alloys and other metal-rich compounds of V are left out in r²SCAN+U, and one of them might lower the mixture."]}, "run_times": {"this_property": ["HSE06 single point with band energies (30 atoms, 18 k-points, bands at 7 k-points, spin-polarised): 3.6 min on 16 vCPUs (AMD EPYC)."]}}